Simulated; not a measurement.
{"formula": "TlTiSn2Cl8", "space_group": "P-1", "property": "relaxed structure and formation energy", "method": {"name": "r²SCAN+U+rVV10 (U = 1.4 eV on Ti)", "program": "our DFT code", "known_error": "On oxides and halides with a U in our tests, it missed measured formation enthalpies by 0.03 eV per atom and volumes by 2% on average. Its competing phases and elements may have used any of our builds. Put on one zero, their energies agreed within 0.13 meV per atom in nine of ten, but about one magnetic run in fifty ended in another state."}, "notes": ["The values with spin–orbit coupling rest on a further run, with no atom moved and the spins started along c. All the others leave it out. In our tests on six compounds, our DFT code and VASP differed by 0.01 eV per atom on average in the coupling's effect on the formation energy.", "The hull is built from a list of measured and predicted phases of these elements, in the same method. Most of those were relaxed by a learned potential and then loosely by DFT, which in a few left the potential's cell as it was.", "The energies of the metals with a U, and of O₂, F₂ and Cl₂, each have a shift that is fitted to measured formation enthalpies.", "A label such as Cl1 counts that element's sites, in the structure's order.", "The formation energy is relative to hcp Tl, Ti's fitted energy, grey Sn and Cl₂'s fitted energy.", "Our list of phases has no other structure of this formula, so none was compared.", "In our tests on five chlorides and bromides, the gap in r²SCAN with a U was up to 1.5 eV too narrow.", "r²SCAN+U+rVV10 can choose the wrong magnetic order, or give one to a crystal that really has none.", "A U can give moments to a compound with one d electron that really has none, as it does the metal SrVO₃, and VO₂, whose ions really pair."], "caution": "Some of these results are doubtful; see the notes after them.", "values": {"formation_energy_eV_per_atom": -1.38, "energy_above_hull_meV_per_atom": 33, "band_gap_eV": 1.77, "gap_is_direct": true, "least_direct_gap_eV": 1.77, "density_g_per_cm3": 4.04, "volume_Å3_per_atom": 26.48, "magnetic_order": "ferromagnetic", "kind_of_order_is_decided_in_this_method": false, "net_moment_μB_per_formula_unit": 1.0, "formation_energy_with_spin_orbit_eV_per_atom": -1.359, "band_gap_with_spin_orbit_eV": 1.76, "dimensions_of_bonding": 3, "is_polar": false, "nearest_neighbours_Å": {"Ti–Cl": 2.37, "Sn–Cl": 2.58, "Tl–Cl": 3.13}, "neighbours": {"Tl": "8 Cl at 3.13 to 3.62 Å [2 more Cl at 3.84 Å]", "Ti": "6 Cl (2 at 2.37, 2 at 2.45 and 2 at 2.52 Å) [TiCl₆ octahedron, angles 86 to 94°]", "Sn": "5 Cl at 2.58 to 3.22 Å [1 more Cl at 3.40 Å]", "Cl1 and Cl4": "1 Ti at 2.45 to 2.52 Å, 1 Sn at 2.64 to 2.92 Å (Ti–Cl–Sn 98 to 145°) and 1 Tl at 3.24 to 3.62 Å", "Cl2": "1 Ti at 2.37 Å, 1 Tl at 3.13 Å and 1 Sn at 3.22 Å", "Cl3": "2 Sn at 2.58 and 2.83 Å (106° apart) and 1 Tl at 3.22 Å"}, "shortest_distances_of_other_pairs_Å": {"Ti–Sn": 3.88}, "lowest_mixture_of_other_formulas": [{"formula": "TlSn2Cl5", "space_group": "I4/mcm", "share_of_atoms": 0.667, "formation_energy_eV_per_atom": -1.169, "structure_is_by_analogy": true}, {"formula": "TiCl3", "space_group": "P-1", "share_of_atoms": 0.333, "formation_energy_eV_per_atom": -1.898, "structure_is_from": "the Materials Project"}], "energy_above_that_mixture_meV_per_atom": 33}, "structure": {"cell": {"a": 5.925, "b": 6.853, "c": 8.177, "alpha": 92.64, "beta": 106.24, "gamma": 92.93}, "sites": [["Tl", "1a", 0, 0, 0], ["Ti", "1b", 0, 0, 0.5], ["Sn", "2i", 0.4545, 0.4208, 0.7338], ["Cl", "2i", 0.1506, 0.7196, 0.3762], ["Cl", "2i", 0.2006, 0.2157, 0.3614], ["Cl", "2i", 0.2465, 0.5966, 0.9711], ["Cl", "2i", 0.3497, 0.0468, 0.7604]], "relaxed_in": "r²SCAN+U+rVV10 (U = 1.4 eV on Ti)", "before_relaxation": {"source": "a calculated one from the Alexandria database", "space_group": "P-1", "cell": {"a": 6.196, "b": 7.26, "c": 8.529, "alpha": 98.55, "beta": 101.29, "gamma": 94}, "sites": [["Tl", "1a", 0, 0, 0], ["Ti", "1b", 0, 0, 0.5], ["Sn", "2i", 0.4949, 0.3941, 0.7403], ["Cl", "2i", 0.1465, 0.719, 0.3782], ["Cl", "2i", 0.205, 0.1937, 0.369], ["Cl", "2i", 0.2707, 0.6259, 0.9801], ["Cl", "2i", 0.3159, 0.0533, 0.74]]}}, "notes_on_the_results": {"notes": ["DFT reaches this structure both by itself and after a learned potential has taken the relaxation's first steps. No distortion of lower symmetry was looked for, except any that an order of spins or orbitals brings, so the crystal may be unstable against one.", "The lowest orders that were compared lie within 1 meV per magnetic atom of each other, so in this method the crystal would order only below about 10 K, if at all, unless other pairs of spins couple more strongly.", "Through its 8 Cl, Tl shares faces with 2 Ti, edges with 2 Sn, and corners with 6 Sn. Through its 6 Cl, Ti shares faces with 2 Tl, edges with 2 Sn, and corners with 2 Sn. Through its 5 Cl, Sn shares edges with 1 Tl, 1 Ti and 1 Sn, and corners with 3 Tl and 1 Ti.", "The magnetic order is undecided, since the lowest states are too close to rank with confidence.", "Occupations of the d shells' natural orbitals, out of 1 for each spin, with U = 1.4 eV on Ti: Ti, majority 0.99, 0.29, 0.21, 0.12, 0.11 and minority 0.24, 0.20, 0.10, 0.09, 0.06.", "The electrons with a U may settle in several states, and this is the lowest that a search found in this cell.", "The band gap is direct, at the zone-boundary point k = (−0.5, 0.5, 0.5). Both edges of the gap belong to the majority spin. Here k is in the reciprocal axes of the conventional cell."]}, "run_times": {"relaxation_and_ground_state": ["The learned potential PET-MAD, first guess at the structure, which DFT may not use (12 atoms): 16 s on 4 vCPUs (Intel Xeon).", "Our DFT code, r²SCAN+U+rVV10 single point, 23 runs (spin-polarised): from 7 s (12 atoms, 40 k-points, light settings) to 35 s (24 atoms, 40 k-points, light settings) on 16 vCPUs (Intel Xeon), summing to 6.6 min.", "Our DFT code, r²SCAN+U+rVV10 single point, 3 runs (12 atoms, light settings): from 13 s (36 k-points) to 36 s (18 k-points, spin-polarised) on 4 vCPUs (Intel Xeon), summing to 62 s.", "Our DFT code, r²SCAN+U+rVV10 search for the lowest filling of the orbitals, 3 runs (12 atoms, spin-polarised, light settings): from 46 s (12 k-points) to 6.5 min (8 k-points) on 4 vCPUs (Intel Xeon), summing to 12 min.", "Our DFT code, r²SCAN+U+rVV10 relaxation, 5 runs (spin-polarised): from 9 s (12 atoms, 24 k-points, 2 steps) to 79 s (12 atoms, 32 k-points, 12 steps) on 16 vCPUs (Intel Xeon), summing to 4.0 min.", "Our DFT code, r²SCAN+U+rVV10 single point with band energies, 4 runs (12 atoms, spin-polarised): from 17 s (144 k-points, bands at 15 k-points) to 39 s (144 k-points, bands at 142 k-points) on 16 vCPUs (Intel Xeon), summing to 1.7 min.", "Our DFT code, r²SCAN+U+rVV10+SOC single point with band energies (12 atoms, 24 k-points, bands at 19 k-points): 34 s on 16 vCPUs (Intel Xeon).", "Together these used 4.3 vCPU-hours."]}}